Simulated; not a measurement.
{"formula": "Co2ZrGa", "space_group": "Fm-3m", "property": "magnetocrystalline anisotropy and orbital moments", "method": {"name": "r²SCAN with spin–orbit coupling, in the projected form, by second variation, summed by tetrahedra", "program": "dft", "known_error": "On 20 ferromagnetic metals in our tests, given their measured structures and orders, it had the measured easy direction for 16 and the anisotropy constant within a factor of two for 10, but another order can reverse its sign. r²SCAN has no unique form for spins that can tilt. On 60 random magnets with small cells, in the DFT code but with smearing, older PAW data and coarser k-meshes, the spin–orbit part in its multicollinear form, which we trust less, differed from the projected form's by a median of 21%, and had the other sign for 6. In the projected form, second variation came within 10% of self-consistent runs for 56 of the 58 of those that had both."}, "notes": ["The anisotropy is for 0 K, and includes the dipolar energy. We haven't tested the orbital moments against measurements.", "The remaining notes are on the crystal's structure and ground state.", "r²SCAN can give a metal moments that are too large, or that the real one lacks, and can choose the wrong order."], "caution": "The crystal's structure or ground state is in some doubt; see the notes after the results.", "values": {"anisotropy_constant_MJ_per_m3": -0.83, "anisotropy_energy_meV_per_magnetic_atom": -0.15, "easy_plane_at_right_angles_to": "c", "direction_is_clear_of_the_k_point_error": true, "orbital_moments_μB": {"spins along c": {"Co": 0.047}, "spins along a": {"Co": 0.051}}}, "structure": {"cell": {"a": 6.067}, "sites": [["Co", "8c", 0.25, 0.25, 0.25], ["Zr", "4a", 0, 0, 0], ["Ga", "4b", 0.5, 0.5, 0.5]], "relaxed_in": "r²SCAN", "starting_structure": "a calculated one from the Materials Project"}, "ground_state": {"method": "r²SCAN", "program": "dft", "energy_above_hull_meV_per_atom": 0, "magnetic_order": "antiferromagnetic"}, "notes_on_the_results": {"notes": ["In the calculated order, spins are opposed in 1/3 of the Co–Co pairs at 3.03 Å and in 2/3 at 4.29 Å. The real crystal's pattern can be another.", "Spin–orbit coupling is added to the collinear state by second variation. In r²SCAN the spin moments within atomic spheres are Co ±1.31 μB.", "The spins lie in the plane at right angles to c. Along c they cost 0.145 meV per magnetic atom more, so K = −0.83 MJ/m³, to within about 0.03 from the k-points and how they are summed. The order has less symmetry than the crystal, and this is for the domain whose spins are reversed by the shortest step along [011] and kept by that along [110].", "In meV per magnetic atom, the energy along a less that along c is made of −0.125 from spin–orbit coupling in second variation with smearing, −0.002 from removing the smearing and −0.018 from the dipolar fields between the atoms (without a sample's shape). Half the change in each element's spin–orbit energy is Co −0.122, Zr −0.010, Ga +0.010. That splits what two elements cause together equally between them, and would add up to the first part if second order were exact.", "Orbital moments are means over a site's atoms, projected on orthogonalised (Löwdin) atomic orbitals, in second variation, and positive where parallel to the atom's spin.", "The dipolar part is summed over the spin density of the run without spin–orbit coupling. It leaves out each atom's field on itself, taking an atom to be all the points that lie nearest to it. With touching spheres as the atoms, it would be −0.017 meV per magnetic atom, in place of −0.018.", "In its projected form, r²SCAN sees the spin density only along the direction that is being tested, so a tilt of the spins away from that direction has no exchange field.", "The finest k-mesh has 3,456 points. The directions' energies are summed on it by tetrahedra, which have no smearing but converge more slowly with the k-mesh. The density, the spin and orbital moments and the elements' shares have a Gaussian smearing of 0.1 eV. The PAW data and the cutoff, of 561 eV, are the defaults of the DFT code.", "The remaining notes are on the crystal's structure and ground state.", "In its magnetic order, a distortion strains the crystal by up to 2.3%, which is averaged out in the structure that is given."]}, "run_times": {"this_property": ["r²SCAN single point (8 atoms, 432 k-points, spin-polarised): 21 s on 4 vCPUs (Intel Xeon).", "NumPy and SciPy, dipolar sum over the spin density: 4 s on 4 vCPUs (Intel Xeon).", "r²SCAN single point with force-theorem magnetic anisotropy, continued from the converged state (8 atoms, 432 k-points, 3,456-point k-mesh for the non-self-consistent bands, spin-polarised): 2.5 min on 4 vCPUs (Intel Xeon).", "Together these used 11 vCPU-minutes."]}}